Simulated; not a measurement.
{"series": "The Ga–Hf system: Hall coefficients", "what_changes": "the structure, and the share of Hf where the formulas differ", "about": "These values are gathered from the members' own records, and the series may have further members that aren't given here. A pair of members is compared in the methods that have both. The methods disagree on it if two put it in opposite orders, each by more than any stated margin, and it's otherwise too close to tell if one is within that margin. Signs are counted likewise. A percentage is null where the mean size is within the margin. Agreement between methods doesn't show that they're right.", "quantities": [{"quantity": "the mean weak-field Hall coefficient at 295 K, for equal mean free paths, in 1e-10 m³/C", "methods_and_checks": ["Plane-wave PAW DFT, on perfect crystals at zero pressure, some of which may really be disordered, or stable only at another pressure or temperature. The main method is r²SCAN. Every method takes the main one's 0 K lattice. The transport is semiclassical, and the scattering isn't calculated: all states are assumed to have equal paths. The mean is a third of the Hall tensor's trace, and is negative for electrons. Our Hall coefficients missed their lab check, which was fixed beforehand for equal paths. In 15 nonmagnetic compounds at room temperature, two of them silicides and none an aluminide, the main method's differed from the measured ones by a median 59%, with one sign wrong, and 5 of 14 elements' signs were wrong too. For equal times the compounds' differed by 57%, with no sign wrong. With the phonons' own scattering they differed by 39%, with no sign wrong, in the 14 that gave a value. Most of the measurements are of films or were read off figures, and three doubtful ones were left out. Other studies of three of our worst misses, which we looked for only afterwards, differ from those used by up to tenfold and lie nearer to ours, so these figures may overstate our errors up to twofold."], "members": [{"member": "HfGa3 (I4/mmm)", "note": "The mean Hall coefficient's sign depends on the scattering: r²SCAN's for equal paths is the opposite of that for equal times and the phonons' own scattering in RPBE, and so may be wrong.", "r²SCAN": 2.34, "PBEsol": 2.2, "LAK": 2.35, "HSE06": 2.32, "r²SCAN with spin–orbit coupling": 2.34}, {"member": "HfGa2 (I4_1/amd)", "note": "In HSE06 the program warned of a possible lower state, with a gap or unpaired spins, though true metals can get that warning too. None was searched for. For a field along at least one axis, the Hall coefficient's sign depends on the scattering. In r²SCAN its bands' parts of the mean Hall coefficient for equal paths nearly cancel, so unequal scattering could change even its sign. In HSE06 and r²SCAN with spin–orbit coupling the Hall tensor's terms change sharply with energy, which our row of energies may not resolve, so at 295 K it may be 10% off or more.", "r²SCAN": 1.06, "PBEsol": 0.888, "LAK": 0.185, "HSE06": -0.058, "r²SCAN with spin–orbit coupling": 0.125}, {"member": "Hf2Ga3 (Fdd2)", "note": "In HSE06 the program warned of a possible lower state, with a gap or unpaired spins, though true metals can get that warning too. None was searched for.", "r²SCAN": 4.28, "PBEsol": 4.38, "LAK": 4.11, "HSE06": 4.21, "r²SCAN with spin–orbit coupling": 4.09}, {"member": "HfGa (Pbcm)", "note": "In HSE06 the program warned of a possible lower state, with a gap or unpaired spins, though true metals can get that warning too. None was searched for. In r²SCAN its ρλ differs 4.7-fold between directions, so a polycrystal's Hall coefficient can lie far from this mean.", "r²SCAN": -4.51, "PBEsol": -5.08, "LAK": -4.81, "HSE06": -3.62, "r²SCAN with spin–orbit coupling": -4.84}, {"member": "Hf2Ga (I4/mcm)", "note": "In HSE06 the program warned of a possible lower state, with a gap or unpaired spins, though true metals can get that warning too. None was searched for.", "r²SCAN": 2.13, "PBEsol": 2.35, "LAK": 2.06, "HSE06": 2.81, "r²SCAN with spin–orbit coupling": 2.16}], "agreement": {"margin": 0.05, "all methods": {"on_each_member's_sign": {"agree": 4, "disagree": 1}, "on_each_pair's_order": {"agree": 9, "disagree": 1}}, "PBEsol against r²SCAN": {"on_each_member's_sign": {"agree": 5, "disagree": 0}, "on_each_pair's_order": {"agree": 9, "disagree": 1}, "mean_difference": -0.112, "mean_absolute_difference_as_percent_of_the_mean_size": 8.4, "mean_absolute_difference_in_changes_between_members_as_percent_of_their_mean_size": 9.8}, "LAK against r²SCAN": {"on_each_member's_sign": {"agree": 5, "disagree": 0}, "on_each_pair's_order": {"agree": 10, "disagree": 0}, "mean_difference": -0.281, "mean_absolute_difference_as_percent_of_the_mean_size": 10.0, "mean_absolute_difference_in_changes_between_members_as_percent_of_their_mean_size": 10.6}, "HSE06 against r²SCAN": {"on_each_member's_sign": {"agree": 4, "disagree": 1}, "on_each_pair's_order": {"agree": 9, "disagree": 1}, "mean_difference": 0.0724, "mean_absolute_difference_as_percent_of_the_mean_size": 19.4, "mean_absolute_difference_in_changes_between_members_as_percent_of_their_mean_size": 25.3}, "r²SCAN with spin–orbit coupling against r²SCAN": {"on_each_member's_sign": {"agree": 5, "disagree": 0}, "on_each_pair's_order": {"agree": 10, "disagree": 0}, "mean_difference": -0.285, "mean_absolute_difference_as_percent_of_the_mean_size": 10.4, "mean_absolute_difference_in_changes_between_members_as_percent_of_their_mean_size": 12.0}}}, {"quantity": "the mean weak-field Hall coefficient at 295 K, for equal relaxation times, in 1e-10 m³/C", "methods_and_checks": ["Plane-wave PAW DFT, on perfect crystals at zero pressure, some of which may really be disordered, or stable only at another pressure or temperature. The main method is r²SCAN. Every method takes the main one's 0 K lattice. The transport is semiclassical, and the scattering isn't calculated: all states are assumed to have equal times. The mean is a third of the Hall tensor's trace, and is negative for electrons. Our Hall coefficients missed their lab check, which was fixed beforehand for equal paths. In 15 nonmagnetic compounds at room temperature, two of them silicides and none an aluminide, the main method's differed from the measured ones by a median 59%, with one sign wrong, and 5 of 14 elements' signs were wrong too. For equal times the compounds' differed by 57%, with no sign wrong. With the phonons' own scattering they differed by 39%, with no sign wrong, in the 14 that gave a value. Most of the measurements are of films or were read off figures, and three doubtful ones were left out. Other studies of three of our worst misses, which we looked for only afterwards, differ from those used by up to tenfold and lie nearer to ours, so these figures may overstate our errors up to twofold."], "members": [{"member": "HfGa3 (I4/mmm)", "note": "The mean Hall coefficient's sign depends on the scattering: r²SCAN's for equal paths is the opposite of that for equal times and the phonons' own scattering in RPBE, and so may be wrong.", "r²SCAN": -0.192, "PBEsol": -0.278, "LAK": -0.16, "HSE06": -0.228, "r²SCAN with spin–orbit coupling": -0.101}, {"member": "HfGa2 (I4_1/amd)", "note": "In HSE06 the program warned of a possible lower state, with a gap or unpaired spins, though true metals can get that warning too. None was searched for. For a field along at least one axis, the Hall coefficient's sign depends on the scattering. In r²SCAN its bands' parts of the mean Hall coefficient for equal paths nearly cancel, so unequal scattering could change even its sign. In HSE06 and r²SCAN with spin–orbit coupling the Hall tensor's terms change sharply with energy, which our row of energies may not resolve, so at 295 K it may be 10% off or more.", "r²SCAN": 0.954, "PBEsol": 0.986, "LAK": 0.382, "HSE06": 0.157, "r²SCAN with spin–orbit coupling": -0.143}, {"member": "Hf2Ga3 (Fdd2)", "note": "In HSE06 the program warned of a possible lower state, with a gap or unpaired spins, though true metals can get that warning too. None was searched for.", "r²SCAN": 3.07, "PBEsol": 3.2, "LAK": 2.97, "HSE06": 2.93, "r²SCAN with spin–orbit coupling": 2.85}, {"member": "HfGa (Pbcm)", "note": "In HSE06 the program warned of a possible lower state, with a gap or unpaired spins, though true metals can get that warning too. None was searched for. In r²SCAN its ρλ differs 4.7-fold between directions, so a polycrystal's Hall coefficient can lie far from this mean.", "r²SCAN": -2.4, "PBEsol": -2.53, "LAK": -2.66, "HSE06": -2.64, "r²SCAN with spin–orbit coupling": -2.02}, {"member": "Hf2Ga (I4/mcm)", "note": "In HSE06 the program warned of a possible lower state, with a gap or unpaired spins, though true metals can get that warning too. None was searched for.", "r²SCAN": 2.69, "PBEsol": 2.65, "LAK": 2.63, "HSE06": 3.16, "r²SCAN with spin–orbit coupling": 2.77}], "agreement": {"margin": 0.05, "all methods": {"on_each_member's_sign": {"agree": 4, "disagree": 1}, "on_each_pair's_order": {"agree": 8, "disagree": 1, "too_close_to_tell": 1}}, "PBEsol against r²SCAN": {"on_each_member's_sign": {"agree": 5, "disagree": 0}, "on_each_pair's_order": {"agree": 10, "disagree": 0}, "mean_difference": -0.0188, "mean_absolute_difference_as_percent_of_the_mean_size": 4.5, "mean_absolute_difference_in_changes_between_members_as_percent_of_their_mean_size": 4.6}, "LAK against r²SCAN": {"on_each_member's_sign": {"agree": 5, "disagree": 0}, "on_each_pair's_order": {"agree": 10, "disagree": 0}, "mean_difference": -0.192, "mean_absolute_difference_as_percent_of_the_mean_size": 11.0, "mean_absolute_difference_in_changes_between_members_as_percent_of_their_mean_size": 10.2}, "HSE06 against r²SCAN": {"on_each_member's_sign": {"agree": 5, "disagree": 0}, "on_each_pair's_order": {"agree": 9, "disagree": 1}, "mean_difference": -0.149, "mean_absolute_difference_as_percent_of_the_mean_size": 18.1, "mean_absolute_difference_in_changes_between_members_as_percent_of_their_mean_size": 19.8}, "r²SCAN with spin–orbit coupling against r²SCAN": {"on_each_member's_sign": {"agree": 4, "disagree": 1}, "on_each_pair's_order": {"agree": 9, "disagree": 0, "too_close_to_tell": 1}, "mean_difference": -0.153, "mean_absolute_difference_as_percent_of_the_mean_size": 20.1, "mean_absolute_difference_in_changes_between_members_as_percent_of_their_mean_size": 23.6}}}, {"quantity": "the mean weak-field Hall coefficient at 295 K, for the phonons' own scattering, in 1e-10 m³/C", "methods_and_checks": ["Plane-wave PAW DFT, on perfect crystals at zero pressure, some of which may really be disordered, or stable only at another pressure or temperature. The main method is r²SCAN. The linearised Boltzmann equation was solved at 295 K, at each functional's own 0 K lattice and without spin–orbit coupling, with harmonic phonons and their couplings from density-functional perturbation theory. It leaves out thermal expansion, anharmonicity, defects and all other scattering. The mean is a third of the Hall tensor's trace, and is negative for electrons. Our Hall coefficients missed their lab check, which was fixed beforehand for equal paths. In 15 nonmagnetic compounds at room temperature, two of them silicides and none an aluminide, the main method's differed from the measured ones by a median 59%, with one sign wrong, and 5 of 14 elements' signs were wrong too. For equal times the compounds' differed by 57%, with no sign wrong. With the phonons' own scattering they differed by 39%, with no sign wrong, in the 14 that gave a value. Most of the measurements are of films or were read off figures, and three doubtful ones were left out. Other studies of three of our worst misses, which we looked for only afterwards, differ from those used by up to tenfold and lie nearer to ours, so these figures may overstate our errors up to twofold."], "members": [{"member": "HfGa3 (I4/mmm)", "note": "With the phonons' scattering, the methods disagree on the mean Hall coefficient's sign.", "r²SCAN": 0.224, "PBEsol": 0.142, "RPBE": -0.167}, {"member": "Hf2Ga (I4/mcm)", "note": "In HSE06 the program warned of a possible lower state, with a gap or unpaired spins, though true metals can get that warning too. None was searched for.", "r²SCAN": 2.32}]}, {"quantity": "the transverse magnetoresistance at 295 K, in 10 T and for a path of 10 nm, in %", "methods_and_checks": ["Plane-wave PAW DFT, on perfect crystals at zero pressure, some of which may really be disordered, or stable only at another pressure or temperature. The main method is r²SCAN. Every method takes the main one's 0 K lattice. The transport is semiclassical, and the scattering isn't calculated: all states are assumed to have equal paths. It's a mean over three axes at right angles, and has no lab check."], "members": [{"member": "HfGa3 (I4/mmm)", "r²SCAN": 0.62, "PBEsol": 0.67, "LAK": 0.61, "HSE06": 0.6, "r²SCAN with spin–orbit coupling": 0.58}, {"member": "HfGa2 (I4_1/amd)", "note": "In HSE06 the program warned of a possible lower state, with a gap or unpaired spins, though true metals can get that warning too. None was searched for.", "r²SCAN": 3.2, "PBEsol": 3.3, "LAK": 3.1, "HSE06": 2.9, "r²SCAN with spin–orbit coupling": 2.5}, {"member": "Hf2Ga3 (Fdd2)", "note": "In HSE06 the program warned of a possible lower state, with a gap or unpaired spins, though true metals can get that warning too. None was searched for.", "r²SCAN": 1.4, "PBEsol": 1.5, "LAK": 1.4, "HSE06": 1.3, "r²SCAN with spin–orbit coupling": 1.3}, {"member": "HfGa (Pbcm)", "note": "In HSE06 the program warned of a possible lower state, with a gap or unpaired spins, though true metals can get that warning too. None was searched for.", "r²SCAN": 2.7, "PBEsol": 2.8, "LAK": 2.4, "HSE06": 2.8, "r²SCAN with spin–orbit coupling": 2.8}, {"member": "Hf2Ga (I4/mcm)", "note": "In HSE06 the program warned of a possible lower state, with a gap or unpaired spins, though true metals can get that warning too. None was searched for.", "r²SCAN": 2.0, "PBEsol": 2.3, "LAK": 1.8, "HSE06": 1.7, "r²SCAN with spin–orbit coupling": 1.9}], "agreement": {"margin": 0.01, "all methods": {"on_each_member's_sign": {"agree": 5, "disagree": 0}, "on_each_pair's_order": {"agree": 9, "disagree": 1}}, "PBEsol against r²SCAN": {"on_each_member's_sign": {"agree": 5, "disagree": 0}, "on_each_pair's_order": {"agree": 10, "disagree": 0}, "mean_difference": 0.13, "mean_absolute_difference_as_percent_of_the_mean_size": 6.6, "mean_absolute_difference_in_changes_between_members_as_percent_of_their_mean_size": 7.7}, "LAK against r²SCAN": {"on_each_member's_sign": {"agree": 5, "disagree": 0}, "on_each_pair's_order": {"agree": 10, "disagree": 0}, "mean_difference": -0.122, "mean_absolute_difference_as_percent_of_the_mean_size": 6.1, "mean_absolute_difference_in_changes_between_members_as_percent_of_their_mean_size": 12.2}, "HSE06 against r²SCAN": {"on_each_member's_sign": {"agree": 5, "disagree": 0}, "on_each_pair's_order": {"agree": 10, "disagree": 0}, "mean_difference": -0.124, "mean_absolute_difference_as_percent_of_the_mean_size": 8.3, "mean_absolute_difference_in_changes_between_members_as_percent_of_their_mean_size": 16.7}, "r²SCAN with spin–orbit coupling against r²SCAN": {"on_each_member's_sign": {"agree": 5, "disagree": 0}, "on_each_pair's_order": {"agree": 9, "disagree": 1}, "mean_difference": -0.168, "mean_absolute_difference_as_percent_of_the_mean_size": 10.5, "mean_absolute_difference_in_changes_between_members_as_percent_of_their_mean_size": 25.7}}}]}